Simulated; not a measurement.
{"material": "amorphous Zr₉₀Ge₅Hf₅ oxide", "nominal_atomic_percent": {"Ge": 1.67, "Hf": 1.67, "O": 66.67, "Zr": 30.0}, "how_its_cells_were_made": "The learned potential PET-MAD-S 1.6 cooled 6 melts of about 100 atoms (starting temperature 3700 to 4100 K) at 81 to 250 K/ps, with its pressure corrected to DFT's, to 45% of their starting temperature, and then to 300 K in a few ps. VASP, in r²SCAN+rVV10 without spin, then relaxed each glass's atoms and volume at 0 K. Springs kept the hot anions from pairing. So fast a quench leaves more disorder than a real glass has, and the composition may really crystallise or unmix.", "cells": 6, "density": {"method": "The volume that VASP's r²SCAN+rVV10 gave after the learned potential's quench.", "known_error": "It was 4% from the measured density (root mean square) in 45 oxide glasses and dense films.", "g_per_cm3": 5.69}, "thermal_conductivity": {"method": "Calculated by the harmonic theory of Allen and Feldman, in r²SCAN+rVV10 without spin, by our plane-wave PAW DFT code. That relaxed each cell's atoms again at its volume, to 0.003 eV/Å, and found its force constants by perturbation theory, at 500 eV and Γ. They were interpolated to 4×4×4 wavevectors, with the long-ranged forces of the Born charges. A mode's diffusivity sums its couplings to the others by the heat flux, and we gave that sum's delta function a Gaussian's standard deviation of 1.1 to 1.2 meV, which is four spacings of the lower half of the modes. The modes have Bose–Einstein statistics, and the structure is frozen at every temperature. Anharmonicity, the long free paths of sound waves, any electrons' heat and a film's interfaces are left out.", "known_error": "It usually reads low, and it failed its check on films. For about 55 bulk oxide glasses at room temperature, it gave a median 0.8 of the measured value, and 0.65 to 1.1 for eight in ten. About a quarter of those were measured as diffusivities, which we multiplied by our own heat capacities. For 19 oxide and nitride films the median was 0.8 too, but that range was 0.5 to 1.6, and it predicted the changes between one laboratory's films no better than assuming none. In–Zn and In–Ga–Zn oxides read 0.45 to 0.75, and no oxide of Hf or Zr could be checked. Other temperatures are nearly unchecked, and the cold values can be much lower still, as Si₃N₄'s was at 100 K.", "numerical_tests": "In tests on three to fourteen oxide cells each, other k-points, a higher cutoff or HSE06 moved the value at 300 K by under 2%. Twice the atoms moved Al₂O₃'s by 2%, and SiO₂'s by −1 ± 8%. VASP's force constants, with our own sum, agreed within 3% in two cells.", "cautions": ["Some of these results are doubtful; see the notes after them."], "at_300_k_w_per_m_k": 1.06, "its_standard_error_over_the_cells": 0.03, "by_cell_at_300_k_w_per_m_k": {"1": 0.954, "2": 1.1, "3": 1.15, "4": 1.01, "5": 1.08, "6": 1.07}, "thermal_diffusivity_at_300_k_mm2_per_s": 0.418, "by_temperature_w_per_m_k": {"100 K": 0.507, "150 K": 0.726, "200 K": 0.88, "250 K": 0.987, "300 K": 1.06, "400 K": 1.15, "500 K": 1.2, "600 K": 1.23}, "notes_on_the_results": {"cautions": ["In cell 3, the Bragg reflections are near or over our limit for a glass, so there may be some crystalline order.", "In cells 3 and 5, some interpolated modes away from Γ are imaginary, and are left out."]}}, "minimum_thermal_conductivity": {"method": "Cahill and Pohl's formula, for comparison, with the speeds of sound from Voigt's averages of VASP's r²SCAN+rVV10 elastic constants. For those a learned potential proposed how the ions follow a strain.", "known_error": "For about 75 oxides and nitrides, the value at 300 K was a median 1.0 times the measured one, and 0.7 to 1.6 for eight in ten. Such cells' Young's moduli average about a fifth under the measured ones, so the speeds are probably a tenth low.", "longitudinal_and_transverse_speeds_km_per_s": [5.93, 3.04], "at_300_k_w_per_m_k": 1.1, "at_high_temperature_w_per_m_k": 1.3}, "thermodynamics": {"method": "Our harmonic sums over the same r²SCAN+rVV10 modes of our DFT code, at constant volume.", "known_error": "They weren't checked against measurements. They leave out anharmonicity, expansion, the glass transition and the configurational entropy.", "heat_capacity_j_per_g_k": {"100 K": 0.171, "150 K": 0.271, "200 K": 0.348, "250 K": 0.405, "300 K": 0.447, "400 K": 0.499, "500 K": 0.528, "600 K": 0.545}, "vibrational_entropy_at_300_k_j_per_k_and_mole_of_atoms": 18.7, "zero_point_energy_mev_per_atom": 68.8}, "vibrations": {"method": "Our sums over the same harmonic r²SCAN+rVV10 modes and Allen–Feldman diffusivities of our DFT code, with the cells pooled. A participation ratio is 1 where all atoms share a mode's energy equally.", "known_error": "They weren't checked against measurements. In four cells of various glasses, VASP's wavenumbers agreed within about 5 cm⁻¹ (root mean square). So small a cell describes the lowest band poorly, and overstates a localised mode's participation ratio.", "columns": ["per cent of the modes", "their mean diffusivity in mm²/s", "per cent of the conductivity at 300 K", "their mean participation ratio at Γ", "per cent of the infrared intensity at Γ, by the Born charges of every cell"], "by_wavenumber_per_cm": {"0 to 50": [1.1, 1.324, 4.5, 0.19, 0.1], "50 to 100": [5.1, 0.665, 10.6, 0.29, 0.8], "100 to 150": [8.7, 0.528, 14.1, 0.31, 1.5], "150 to 200": [9.1, 0.496, 13.5, 0.37, 3.5], "200 to 250": [9.1, 0.446, 11.7, 0.43, 6.9], "250 to 300": [9.0, 0.395, 9.8, 0.45, 12.2], "300 to 350": [8.7, 0.352, 7.9, 0.46, 14.7], "350 to 400": [7.9, 0.338, 6.5, 0.42, 16.6], "400 to 450": [7.6, 0.335, 5.7, 0.39, 12.4], "450 to 500": [7.5, 0.306, 4.8, 0.36, 9.7], "500 to 550": [6.6, 0.299, 3.8, 0.34, 6.9], "550 to 600": [5.2, 0.281, 2.6, 0.3, 5.8], "600 to 650": [3.1, 0.237, 1.2, 0.28, 2.1], "650 to 700": [3.5, 0.29, 1.4, 0.3, 1.7], "700 to 750": [3.5, 0.254, 1.1, 0.25, 1.8], "750 to 800": [2.6, 0.196, 0.6, 0.14, 1.7], "800 to 850": [1.1, 0.084, 0.1, 0.06, 0.6], "850 to 900": [0.6, 0.089, 0.0, 0.04, 0.9]}}, "dielectric_response": {"method": "Perturbation theory in r²SCAN+rVV10 by our DFT code, on a shifted 2×2×2 mesh, with the ions' part from the harmonic modes at Γ. One soft mode can dominate that part in a cell, so these are medians over every cell.", "known_error": "These weren't themselves checked against measurements. In 356 oxide cells both constants were a median 2% above those of a method in VASP, whose static constant erred by about 25% against measured oxides. That one was 1.6 to 1.8 times too high for five of nine films with much La or Zr, and only 0.4 to 0.6 of the four highest measured constants, those of Nb₂O₅, SrTa₂O₆, LaLuO₃ and a bismuth borate.", "electronic_dielectric_constant": 4.68, "static_dielectric_constant": 23.9, "mean_born_charges_e": {"Ge": 3.9, "Hf": 4.92, "O": -2.55, "Zr": 5.17}}, "notes_on_the_results": {"remarks": ["1 of the 6 melts showed Bragg peaks at first, and ended amorphous only when cooled again, faster."]}, "run_times": ["r²SCAN+rVV10 relaxation, perturbation theory with a field and Allen–Feldman sums in our DFT code, 6 runs (99 to 102 atoms): 380 to 828 s each on 16 vCPUs (AMD EPYC)."]}